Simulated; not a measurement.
{"material": "amorphous SiO₂/largely crystalline HfO₂ with an oxide layer of Tl, at 3.6×10¹⁴ cations/cm²", "family": "thinner and thicker dipole layers between amorphous silica and largely crystalline hafnia", "design": {"dopant": "Tl", "codopant": null, "share": 50, "cations": 4}, "added_cations_1e14_per_cm2": {"Tl": 3.63}, "method": "Learned potentials made this structure. NEP89 quenched the two films, and PET-MAD relaxed them, and then, with every mass set to 25 u, melted the middle of the stack at 5000 K, held it at 3200 K for 4.5 ps, cooled it to 1400 K in 9 ps and then to 100 K, and relaxed it. r²SCAN at 500 eV (PAW, Γ point, dipole correction) then relaxed it for up to 12 steps, towards 0.12 eV/Å. Atoms tagged 0 stayed where the potentials put them, and those tagged 2 moved as one body. The undoped stacks' and crystalline oxides' values were calculated beforehand in the DFT code, with the same PAW files. A threshold shift is the vacuum step of a blank, which is the same stack with a layer of HfO₂, less this stack's. The blank's layer has as many cations as this one. What HSE06 adds to the blank is taken from a blank with eight. No cell was tested for whether bonds still join the silica to the hafnia.", "check_against_measurements": "At this dose the method failed its check. With La, Al and Y, mean shifts from the blank were 0.165 V off, where predicting no shift gives 0.166, though the three came out in the measured order. From the stack with no layer, which wasn't the check's zero, they were 0.05 V off. The measured values were interpolated or scaled from other doses, and the other elements and quantities are unchecked at this one. No measured shift was compared for Tl.", "limits": "There is no silicon channel, gate metal or fixed charge, and the layer was put at the interface by hand. The potentials have no explicit long-range electrostatics. PET-MAD's energies favour large dipoles more than r²SCAN's do, so it probably exaggerates differences between layers. The slab's free faces can set its gap. The melt's height is fixed by an assumed volume for each oxide, which the added thickness mostly repeats.", "note": "This is one small glass. Its step scatters from glass to glass by 0.6 to 1.2 V, depending on the layer, so only the mean of many is a prediction. A state's shares are as the DFT code divides it among the atoms, and another division would give other shares.", "zero_of_the_shifts": "The blank only adds HfO₂ to HfO₂, which should shift nothing, yet its vacuum step lies 0.21 ± 0.05 V from that of the stack with no layer, for an unknown cause. So the zero of these shifts is unsure by about that much, and those from the blank were mostly more negative than the measured ones.", "threshold_shift_of_all_cells_V": {"mean": -0.675, "standard_error": 0.078, "cells": 127, "mean_from_the_stack_with_no_layer": -0.463}, "r2SCAN": {"vacuum_step_hafnia_less_silica_eV": -0.477, "slab_gap_eV": 3.694, "highest_filled_state_shares": {"O": 0.79, "Si": 0.0, "Hf": 0.05, "Tl": 0.16}, "lowest_empty_state_shares": {"O": 0.46, "Si": 0.0, "Hf": 0.47, "Tl": 0.07}, "threshold_shift_V": -0.583, "largest_force_left_eV_per_angstrom": 0.235, "dopants": {"Tl": {"effective_coordination_number": 4.17, "oxygen_bond_angstrom": 2.675, "share_of_its_oxygens_on_Si": 0.38, "share_of_its_oxygens_on_Hf": 0.81}}, "Si_O_Si_bridges": 45, "oxygens_on_one_Si": 6, "O_O_bonds": 0}, "structure_from_the_learned_potentials": {"cell_angstrom": [10.5, 10.5, 28.0], "elements": "O O Si O O O O Si Si O O Si O O O Si O O Si Si Si O O Si O O O Si O O Si Si O O O O O Si Si O O O Si Si O O Si O O Si O O O O O O O O O Si O Si Si O O O O Si Si O O Si Hf O O O Hf Hf O O O Hf O Hf O Hf Hf O O Hf Hf O O O O Hf O O O O Hf Hf O Hf Hf O O O O O O O O O Hf Hf Hf Hf O O O O O Hf O O Hf O O O O Hf O O O Hf Hf O O O Hf O O O O Tl Tl Tl O Tl", "tags": "100010111010110001101101111100110011101101010001000101011110010100001000112212121111212222222122211212122112112211121222122111111112122211221221111111", "positions_angstrom": [[9.291, 2.258, 10.818], [0.514, 7.755, 8.1], [7.578, 5.099, 6.139], [5.448, 2.96, 7.493], [9.632, 10.256, 11.26], [6.96, 9.418, 5.922], [9.096, 7.761, 11.745], [7.393, 4.553, 12.901], [2.564, 0.59, 9.538], [1.35, 4.02, 5.554], [2.301, 8.572, 14.997], [0.034, 3.964, 6.539], [1.125, 1.255, 9.918], [4.503, 9.095, 12.531], [3.249, 5.728, 5.785], [6.077, 6.374, 8.392], [7.47, 6.648, 5.565], [9.768, 6.139, 9.759], [10.05, 0.967, 10.219], [3.808, 7.034, 6.549], [7.691, 2.379, 11.08], [7.071, 3.54, 10.139], [5.039, 7.69, 5.72], [7.006, 0.253, 15.376], [0.692, 6.418, 11.942], [7.665, 9.169, 9.991], [6.848, 1.002, 10.79], [5.847, 4.544, 10.512], [6.71, 7.757, 7.826], [0.316, 5.029, 7.73], [6.505, 10.267, 9.74], [3.879, 9.296, 11.07], [4.504, 6.445, 7.923], [2.979, 3.756, 7.626], [7.75, 1.67, 15.464], [3.111, 0.209, 11.008], [8.682, 5.239, 12.082], [4.164, 3.02, 8.45], [9.663, 6.313, 11.363], [7.252, 9.22, 12.574], [4.05, 3.232, 5.302], [1.887, 6.065, 9.713], [5.555, 2.891, 5.886], [8.409, 9.148, 11.416], [9.461, 0.794, 8.733], [3.743, 1.508, 8.858], [9.966, 0.881, 7.203], [5.112, 9.472, 10.015], [0.534, 10.145, 6.891], [2.902, 4.169, 6.034], [2.411, 9.718, 8.63], [6.089, 6.054, 9.954], [6.595, 4.036, 5.374], [5.945, 4.805, 12.124], [0.008, 2.388, 6.926], [5.886, 0.049, 14.241], [6.315, 0.25, 16.908], [3.174, 6.366, 12.44], [2.736, 8.186, 10.802], [0.559, 6.25, 8.741], [9.084, 4.483, 5.973], [5.864, 9.118, 13.44], [1.488, 8.949, 7.544], [4.529, 3.874, 9.819], [8.576, 0.774, 6.393], [6.12, 1.372, 5.711], [6.996, 5.216, 7.674], [7.029, 0.372, 6.647], [2.164, 6.704, 11.23], [2.605, 8.134, 6.658], [6.599, 0.377, 8.272], [6.583, 7.89, 6.201], [10.122, 0.078, 18.594], [0.512, 5.173, 18.293], [6.689, 5.468, 22.69], [1.77, 0.22, 20.884], [4.415, 3.651, 18.58], [2.881, 8.966, 21.166], [7.922, 9.435, 15.544], [9.547, 3.718, 20.686], [5.728, 5.418, 18.882], [10.022, 7.071, 18.508], [6.073, 7.096, 17.056], [9.864, 3.569, 18.657], [4.247, 1.97, 22.654], [2.02, 8.953, 17.118], [0.295, 0.216, 22.271], [4.3, 0.22, 20.69], [9.496, 1.969, 22.646], [2.884, 1.969, 21.175], [8.131, 5.467, 21.162], [9.494, 5.472, 22.642], [6.691, 8.962, 22.691], [0.591, 8.837, 18.888], [1.438, 1.968, 22.698], [5.546, 0.214, 22.275], [4.298, 3.716, 20.691], [8.576, 7.101, 17.12], [5.716, 9.017, 18.709], [7.017, 3.715, 20.883], [2.251, 5.628, 17.116], [5.544, 7.214, 22.269], [0.433, 1.959, 18.367], [5.545, 3.716, 22.276], [8.133, 1.966, 21.168], [8.505, 9.175, 18.827], [3.177, 5.545, 19.006], [1.768, 3.718, 20.885], [5.958, 3.802, 16.977], [2.812, 5.637, 15.149], [9.545, 7.216, 20.679], [7.017, 0.216, 20.881], [3.428, 7.302, 17.056], [8.566, 3.775, 17.114], [7.15, 2.216, 17.387], [0.292, 3.717, 22.274], [3.508, 7.248, 14.262], [2.881, 5.469, 21.168], [1.437, 5.47, 22.692], [9.549, 0.221, 20.683], [0.827, 7.194, 16.926], [4.295, 7.215, 20.684], [6.69, 1.964, 22.695], [4.428, 0.255, 18.567], [0.38, 10.206, 16.782], [3.305, 0.046, 16.955], [7.224, 8.717, 17.336], [5.656, 1.96, 18.702], [8.417, 1.852, 18.943], [5.489, 7.857, 14.37], [3.232, 1.943, 19.116], [0.292, 7.217, 22.266], [3.19, 8.976, 19.025], [1.764, 7.218, 20.874], [4.248, 8.965, 22.641], [8.131, 8.966, 21.16], [7.182, 5.442, 17.466], [7.434, 4.854, 14.447], [7.015, 7.216, 20.873], [1.439, 8.964, 22.691], [4.652, 7.24, 18.634], [9.496, 8.968, 22.636], [4.246, 5.47, 22.646], [8.479, 5.46, 19.075], [3.147, 3.804, 17.057], [4.435, 3.67, 14.7], [10.098, 7.951, 14.682], [9.504, 3.412, 14.706], [7.576, 2.91, 12.615], [1.782, 1.719, 16.018]]}, "structure_after_r2SCAN": {"cell_angstrom": [10.5, 10.5, 28.0], "elements": "O O Si O O O O Si Si O O Si O O O Si O O Si Si Si O O Si O O O Si O O Si Si O O O O O Si Si O O O Si Si O O Si O O Si O O O O O O O O O Si O Si Si O O O O Si Si O O Si Hf O O O Hf Hf O O O Hf O Hf O Hf Hf O O Hf Hf O O O O Hf O O O O Hf Hf O Hf Hf O O O O O O O O O Hf Hf Hf Hf O O O O O Hf O O Hf O O O O Hf O O O Hf Hf O O O Hf O O O O Tl Tl Tl O Tl", "tags": "100010111010110001101101111100110011101101010001000101011110010100001000112212121111212222222122211212122112112211121222122111111112122211221221111111", "positions_angstrom": [[9.404, 2.284, 10.767], [0.514, 7.755, 8.1], [7.578, 5.099, 6.139], [5.448, 2.96, 7.493], [9.784, 10.261, 11.211], [6.96, 9.418, 5.922], [9.401, 7.761, 11.675], [7.659, 4.44, 12.997], [2.628, 0.551, 9.557], [1.35, 4.02, 5.554], [3.091, 7.678, 14.708], [0.034, 3.964, 6.539], [1.21, 1.261, 9.91], [4.72, 9.074, 12.512], [3.249, 5.728, 5.785], [6.077, 6.374, 8.392], [7.47, 6.648, 5.565], [9.838, 6.057, 9.802], [10.141, 0.98, 10.18], [3.808, 7.034, 6.549], [7.802, 2.354, 11.041], [7.151, 3.534, 10.154], [5.039, 7.69, 5.72], [7.69, -0.646, 15.159], [0.937, 6.269, 11.862], [7.878, 9.154, 9.856], [6.999, 0.962, 10.757], [5.926, 4.526, 10.575], [6.71, 7.757, 7.826], [0.316, 5.029, 7.73], [6.651, 10.215, 9.723], [4.039, 9.22, 11.081], [4.504, 6.445, 7.923], [2.979, 3.756, 7.626], [8.54, 0.714, 15.11], [3.203, 0.102, 10.994], [8.886, 5.227, 12.194], [4.164, 3.02, 8.45], [9.864, 6.254, 11.407], [7.427, 9.157, 12.357], [4.05, 3.232, 5.302], [1.973, 6.058, 9.55], [5.555, 2.891, 5.886], [8.63, 9.086, 11.287], [9.461, 0.794, 8.733], [3.743, 1.508, 8.858], [9.966, 0.881, 7.203], [5.266, 9.412, 10.011], [0.534, 10.145, 6.891], [2.902, 4.169, 6.034], [2.411, 9.718, 8.63], [6.112, 6.03, 9.963], [6.595, 4.036, 5.374], [6.179, 4.742, 12.21], [0.008, 2.388, 6.926], [6.258, -0.641, 14.414], [7.286, -0.661, 16.78], [3.491, 5.886, 12.024], [2.941, 8.058, 10.832], [0.559, 6.25, 8.741], [9.084, 4.483, 5.973], [6.12, 8.734, 13.246], [1.488, 8.949, 7.544], [4.611, 3.84, 9.838], [8.576, 0.774, 6.393], [6.12, 1.372, 5.711], [6.996, 5.216, 7.674], [7.029, 0.372, 6.647], [2.375, 6.536, 11.075], [2.605, 8.134, 6.658], [6.599, 0.377, 8.272], [6.583, 7.89, 6.201], [11.128, -0.836, 18.261], [1.499, 4.221, 17.945], [7.751, 4.505, 22.327], [2.832, -0.743, 20.521], [5.414, 2.718, 18.204], [3.943, 8.004, 20.803], [8.518, 8.485, 15.109], [10.609, 2.755, 20.323], [6.726, 4.485, 18.388], [10.936, 6.147, 18.151], [6.992, 6.235, 16.636], [10.823, 2.658, 18.267], [5.309, 1.007, 22.292], [2.992, 8.001, 16.862], [1.356, -0.746, 21.908], [5.362, -0.742, 20.327], [10.557, 1.007, 22.283], [3.946, 1.007, 20.812], [9.193, 4.504, 20.799], [10.556, 4.51, 22.279], [7.752, 8.0, 22.328], [1.633, 7.944, 18.562], [2.5, 1.005, 22.335], [6.608, -0.749, 21.912], [5.359, 2.754, 20.328], [9.519, 6.184, 16.721], [6.74, 8.029, 18.425], [8.078, 2.752, 20.52], [3.181, 4.669, 16.779], [6.606, 6.252, 21.906], [1.424, 1.041, 17.968], [6.607, 2.753, 21.913], [9.195, 1.004, 20.805], [9.562, 8.164, 18.475], [4.184, 4.596, 18.638], [2.829, 2.755, 20.522], [6.887, 2.793, 16.588], [3.577, 4.66, 14.758], [10.606, 6.254, 20.316], [8.079, -0.747, 20.518], [4.367, 6.344, 16.655], [9.538, 2.83, 16.673], [8.127, 1.302, 17.091], [1.354, 2.755, 21.911], [4.151, 6.329, 13.902], [3.943, 4.506, 20.806], [2.499, 4.507, 22.329], [10.611, -0.742, 20.32], [1.77, 6.264, 16.629], [5.357, 6.252, 20.322], [7.752, 1.001, 22.332], [5.46, -0.673, 18.223], [1.284, 9.232, 16.414], [4.234, -0.877, 16.659], [8.181, 7.776, 17.019], [6.686, 1.067, 18.446], [9.45, 0.913, 18.592], [5.988, 7.22, 13.74], [4.257, 0.983, 18.747], [1.354, 6.254, 21.903], [4.229, 8.001, 18.665], [2.826, 6.255, 20.511], [5.309, 8.003, 22.278], [9.193, 8.004, 20.798], [8.091, 4.528, 16.861], [7.822, 4.524, 14.569], [8.077, 6.254, 20.51], [2.501, 8.002, 22.328], [5.633, 6.285, 18.244], [10.558, 8.005, 22.273], [5.307, 4.507, 22.283], [9.476, 4.508, 18.654], [4.105, 2.862, 16.693], [5.103, 2.558, 14.395], [10.976, 7.46, 14.531], [10.116, 2.45, 14.133], [7.771, 2.818, 12.603], [2.64, 0.721, 15.671]]}, "run_times": ["melt and quench of 2 cells with the learned potential PET-MAD, 64 runs (150 atoms): 1,851 to 4,333 s each on 4 vCPUs (AMD EPYC, Intel Xeon).", "r²SCAN relaxation, 127 runs (150 atoms): 107 to 1,980 s each on 16 vCPUs (AMD EPYC, Intel Xeon).", "HSE06 single point, 4 runs (150 atoms): 478 to 861 s each on 16 vCPUs (AMD EPYC, Intel Xeon)."]}